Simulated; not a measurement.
{"title": "Infrared bands before and after a step. Co-reactant's ligand exchange, on α-cristobalite SiO₂(101) with 4.9 single silanols per nm²: first HfCl₄ binds at O–H and loses Cl as HCl; and in this step H₂ replaces the grafted group's Cl with H, releasing HCl", "sort": "co-reactant's ligand exchange", "process": "Steps of this sort occur in a co-reactant's half-cycle of atomic layer deposition. These molecules and this surface are one of many combinations that were calculated for comparison, and need not be a working process.", "equation": "O–HfCl₃* + H₂ → O–HfHCl₂* + HCl", "notation": "A star marks what is bound to the surface. The atoms before a grafted atom count the surface's hydrogens that its ligands have taken, and it may be bonded to more.", "surface": "α-cristobalite SiO₂(101) with 4.9 single silanols per nm², carrying the product of O–H* + HfCl₄ → O–HfCl₃* + HCl. Its Hf atom is bonded to one O and one OH of the face's own", "molecules": ["HfCl₄, hafnium tetrachloride", "H₂, hydrogen", "HCl, hydrogen chloride"], "series": [{"series": "on α-cristobalite SiO₂(101) with 4.9 single silanols per nm²: first MCl₄ binds at O–H and loses Cl as HCl; and in this step H₂ replaces the grafted group's Cl with H, releasing HCl", "what_changes": "the central atom M", "here": "Hf"}, {"series": "on α-cristobalite SiO₂(101) with 4.9 single silanols per nm²: first HfL₄ binds at O–H and loses L as HL; and in this step H₂ replaces the grafted group's L with H, releasing HL", "what_changes": "the ligand L", "here": "Cl"}, {"series": "on α-cristobalite SiO₂(101) with 4.9 single silanols per nm²: first HfCl₄ binds at O–H and loses Cl as HCl; and in this step HY replaces the grafted group's Cl with Y, releasing HCl", "what_changes": "the molecule HY", "here": "H₂"}], "method": {"structures": "The slab was cut from the bulk crystal, with two sheets of tetrahedra. Its lowest layers are held at the bulk's places, and their cut bonds are capped with H. Its top was annealed with the learned potential PET-MAD-S 1.6, and r²SCAN+rVV10 then chose among several forms. The cell has r²SCAN+rVV10's own lattice constants. A learned potential (or in a few steps a rule) proposed the step's product, and r²SCAN+rVV10 in our DFT code relaxed it and the surface before the step. Lower forms may exist. The periodic cell is 12.86 by 12.86 Å at 99°, with about 10 Å of vacuum along z. For this record each method relaxed all but the 40 held atoms again, in that same cell, by our quasi-Newton optimiser on VASP's forces, to 0.015 eV/Å unless a doubt says otherwise.", "dft": "Plane-wave PAW DFT in VASP 6.6.1, with a cutoff of 520 eV, the Γ point alone, Gaussian smearing of 0.01 eV, a dipole correction, and no spin unless a note says so. A value is r²SCAN+rVV10's unless it names another method.", "vibrations": "Each method's force constants are from central differences of its forces, at ±0.03 Å, or ±0.015 Å for an H on C, N, O, F or another H. Only the atoms whose positions are listed move: the added and the reacting groups, some other groups whose bond to H the step stretches, shortens or turns, and some of the atoms that hold them. The others are held in place, and atoms that a translation of the slab relates share their constants.", "bands": "A band gathers nearby modes with one assignment, and gives their summed intensity and their mean wavenumber, weighted by the intensities of r²SCAN+rVV10's modes. Another method's modes, and those with every moving H replaced by D, are matched by overlap, and left out where that is poor. Modes under 300 cm⁻¹ aren't given, nor the slab's own, nor most that are dark because like groups move out of phase. A band's coupling is the kinetic energy that the held neighbours would have as free masses, as a share of its own. It's stated from 4%, where the band is less sure, and the band is left out from 8%, or from 30% for a ligand's own motion. Some that are given still lie among the slab's own phonons, and would mix with them.", "assignments": "Our code makes the assignments, by each bond's share of the potential energy and the bends' kinetic energies. Shares are rough for bends, and for bonds in a ring or a bridge, so a name with a share under half is unsure too. “On” lists a group's bonded neighbours, and a dash says nothing of a bond's order. Symmetric and antisymmetric compare a bridge's bonds to like atoms, and otherwise the like bonds of the atom that is named first. A skeletal bend changes the directions of the named atom's bonds to heavy atoms. Its share is scaled down above 1100 cm⁻¹, where such motion is mostly recoil. A group is called hydrogen-bonded if its H points towards a C, N, O or F within 2.2 Å, and weakly so within 2.6 Å. Those limits are 2.3 and 2.9 Å for a heavier chalcogen or halogen, and 1.8 and 2.05 Å for a hydride. A force constant is the Cartesian one between the bond's two atoms, along the bond, and not a valence one.", "intensities": "An intensity is the usual double-harmonic one, per mole of cells, for only the named directions of the field. The normal one is from the slope of the whole cell's dipole, so it includes the slab's screening, and is that for a field in the vacuum. That slope is found from the forces in fields of ±0.1 V/Å in PBEsol, and otherwise from the displacements. The in-plane one sums both directions, from PBEsol's Born charges by perturbation theory, with no dipole correction. These are rough on so few k-points, and what their sum misses zero by is taken off the slab's own heavy atoms. No in-plane one is given for a structure with spin, a gap under 0.5 eV or Born charges that failed our checks, where a band that looks weak may be strong for a field along the surface.", "anharmonicity": "“With anharmonicity” is an estimate for stretches of H, which takes each bond as a Morse oscillator whose exponent is from DFT's forces at ±0.06 Å, with one exponent for all of a carbon's H. It's rough for hydrogen-bonded groups."}, "known_errors": ["Against 27 measured bands of groups on oxides and nitrides, mostly as powders or films, r²SCAN+rVV10's wavenumbers (with anharmonicity for stretches of H, and otherwise harmonic) are a median 1.5% off, or 27 cm⁻¹, with 11 too high. 25 are within 6%, and the worst is 9% off. Of 24 differences of 20 cm⁻¹ or more between like bands, 19 have the right sign, and their median error is 60%. 2 more measured bands couldn't be matched with a calculated one. 1 hadn't finished, and couldn't turn the verdict. That missed our marks, which were a median of 2.5%, nine in ten within 6%, four signs in five, and differences to 50%.", "Intensities weren't checked on surfaces. In 21 measured bands of 8 small gases, r²SCAN+rVV10's are a median 18% off, and lie between 0.7 and 1.6 times the measured ones, which are themselves unsure by 10 to 20%.", "The former's intensities of over 10 km/mol changed by a median of under 1% (at most 87%).", "The former's intensities of over 10 km/mol changed by a median 3% (at most 25%).", "Wavenumbers are unscaled, and are for this one structure at rest, with its periodic images moving in phase. Overtones, Fermi resonances, line widths, temperature, other conformers and sites, and coupling to groups that are held are all left out."], "before_the_step": {"moving_atoms": "HfSi₃H₂O₃Cl₃", "modes_given": "8 of 36", "bands": [{"assignment": "O–H stretch of weakly hydrogen-bonded OH on Si", "at": "O97", "modes": 1, "harmonic_per_cm": {"r²SCAN+rVV10": 3776, "rev-vdW-DF2": 3648, "PBEsol": 3578, "HSE06-D3(BJ)": 3846}, "with_anharmonicity_per_cm": 3585, "harmonic_with_D_per_cm": 2750, "bond_Å": {"r²SCAN+rVV10": 0.963, "rev-vdW-DF2": 0.974, "PBEsol": 0.979, "HSE06-D3(BJ)": 0.959}, "force_constant_eV_per_Å2": 48.8, "hydrogen_bond": "2.59 Å from H to Cl"}, {"assignment": "O–H stretch of hydrogen-bonded OH on Hf and Si", "at": "O104", "modes": 1, "harmonic_per_cm": {"r²SCAN+rVV10": 3537, "rev-vdW-DF2": 3392, "PBEsol": 3267, "HSE06-D3(BJ)": 3656}, "with_anharmonicity_per_cm": 3326, "harmonic_with_D_per_cm": 2576, "normal_intensity_km_per_mol": {"r²SCAN+rVV10": 0.2, "rev-vdW-DF2": 0.7, "PBEsol": 2.2, "HSE06-D3(BJ)": 0.2}, "bond_Å": {"r²SCAN+rVV10": 0.978, "rev-vdW-DF2": 0.99, "PBEsol": 0.998, "HSE06-D3(BJ)": 0.971}, "force_constant_eV_per_Å2": 42.9, "hydrogen_bond": "2.15 Å from H to O"}, {"assignment": "bend of OH on Hf and Si", "at": "O104", "modes": 1, "harmonic_per_cm": {"r²SCAN+rVV10": 1136, "rev-vdW-DF2": 1123, "PBEsol": 1152, "HSE06-D3(BJ)": 1129}, "harmonic_with_D_per_cm": 870, "normal_intensity_km_per_mol": {"r²SCAN+rVV10": 120, "rev-vdW-DF2": 100, "PBEsol": 100, "HSE06-D3(BJ)": 140}}, {"assignment": "Si–O stretch of O on Hf and Si", "at": "O98", "share_percent": 55, "mixed_with": "Hf–O stretch of O on Hf and Si (27%)", "modes": 1, "harmonic_per_cm": {"r²SCAN+rVV10": 1029, "rev-vdW-DF2": 997, "PBEsol": 1008, "HSE06-D3(BJ)": 1038}, "harmonic_with_D_per_cm": 1031, "normal_intensity_km_per_mol": {"r²SCAN+rVV10": 320, "rev-vdW-DF2": 320, "PBEsol": 310, "HSE06-D3(BJ)": 330}, "in_plane_intensity_km_per_mol": {"PBEsol": 300}, "bond_Å": {"r²SCAN+rVV10": 1.62, "rev-vdW-DF2": 1.631, "PBEsol": 1.629, "HSE06-D3(BJ)": 1.617}, "force_constant_eV_per_Å2": 23.5}, {"assignment": "Si–O stretch of OH on Si", "at": "O97", "share_percent": 73, "mixed_with": "motion of the slab's own bonds (20%)", "modes": 1, "harmonic_per_cm": {"r²SCAN+rVV10": 929, "rev-vdW-DF2": 902, "PBEsol": 908, "HSE06-D3(BJ)": 944}, "harmonic_with_D_per_cm": 909, "normal_intensity_km_per_mol": {"r²SCAN+rVV10": 23, "rev-vdW-DF2": 14, "PBEsol": 17, "HSE06-D3(BJ)": 26}, "in_plane_intensity_km_per_mol": {"PBEsol": 22}, "bond_Å": {"r²SCAN+rVV10": 1.634, "rev-vdW-DF2": 1.647, "PBEsol": 1.643, "HSE06-D3(BJ)": 1.627}, "force_constant_eV_per_Å2": 25.3}, {"assignment": "bend of OH on Si", "at": "O97", "share_percent": 59, "mixed_with": "motion of the slab's own bonds (20%)", "coupling_percent": 6, "modes": 1, "harmonic_per_cm": {"r²SCAN+rVV10": 859, "rev-vdW-DF2": 843, "PBEsol": 837, "HSE06-D3(BJ)": 862}}, {"assignment": "Si–O stretch of OH on Hf and Si", "at": "O104", "coupling_percent": 4, "modes": 1, "harmonic_per_cm": {"r²SCAN+rVV10": 829, "rev-vdW-DF2": 799, "PBEsol": 807, "HSE06-D3(BJ)": 838}, "harmonic_with_D_per_cm": 808, "normal_intensity_km_per_mol": {"r²SCAN+rVV10": 37, "rev-vdW-DF2": 37, "PBEsol": 31, "HSE06-D3(BJ)": 36}, "bond_Å": {"r²SCAN+rVV10": 1.675, "rev-vdW-DF2": 1.688, "PBEsol": 1.685, "HSE06-D3(BJ)": 1.672}, "force_constant_eV_per_Å2": 18.7}, {"assignment": "antisymmetric Hf–Cl stretch of Cl on Hf", "at": "Cl114 Cl115", "share_percent": 63, "mixed_with": "torsion of OH on Si (20%)", "coupling_percent": 21, "modes": 1, "harmonic_per_cm": {"r²SCAN+rVV10": 366, "rev-vdW-DF2": 353, "PBEsol": 368, "HSE06-D3(BJ)": 364}, "harmonic_with_D_per_cm": 356, "bond_Å": {"r²SCAN+rVV10": 2.366, "rev-vdW-DF2": 2.372, "PBEsol": 2.368, "HSE06-D3(BJ)": 2.36}, "force_constant_eV_per_Å2": 12.0}], "strongest_left_out_for_their_coupling": ["Hf–Cl stretch of Cl on Hf", "bend of OH on Hf and Si", "skeletal bend at Hf on three Cl and two O"], "agreement": "rev-vdW-DF2's wavenumbers lie a mean 3.0% below r²SCAN+rVV10's, and it agrees on the order of 7 of 7 pairs of bands 20 to 200 cm⁻¹ apart. PBEsol's wavenumbers lie a mean 2.6% below r²SCAN+rVV10's, and it agrees on the order of 7 of 7 pairs of bands 20 to 200 cm⁻¹ apart. HSE06-D3(BJ)'s wavenumbers lie a mean 1.0% above r²SCAN+rVV10's, and it agrees on the order of 7 of 7 pairs of bands 20 to 200 cm⁻¹ apart.", "positions_Å": "Si73 4.89 7.48 11.08; Si74 1.25 10.60 11.13; Si81 5.03 12.22 11.45; O97 5.01 8.36 12.45; O98 1.65 11.21 12.57; H101 4.61 8.05 13.28; O104 4.67 11.39 12.85; H108 4.99 10.46 12.86; Hf112 2.72 11.57 14.13; Cl113 0.98 11.88 15.65; Cl114 3.62 9.61 15.09; Cl115 3.59 13.77 14.37"}, "after_the_step": {"moving_atoms": "HfSi₃H₃O₃Cl₂", "modes_given": "10 of 36", "bands": [{"assignment": "O–H stretch of OH on Si", "at": "O97", "modes": 1, "harmonic_per_cm": {"r²SCAN+rVV10": 3793, "rev-vdW-DF2": 3666, "HSE06-D3(BJ)": 3862}, "with_anharmonicity_per_cm": 3605, "harmonic_with_D_per_cm": 2763, "bond_Å": {"r²SCAN+rVV10": 0.963, "rev-vdW-DF2": 0.973, "HSE06-D3(BJ)": 0.959}, "force_constant_eV_per_Å2": 49.3}, {"assignment": "O–H stretch of hydrogen-bonded OH on Hf and Si", "at": "O104", "modes": 1, "harmonic_per_cm": {"r²SCAN+rVV10": 3552, "rev-vdW-DF2": 3409, "HSE06-D3(BJ)": 3659}, "with_anharmonicity_per_cm": 3344, "harmonic_with_D_per_cm": 2587, "normal_intensity_km_per_mol": {"r²SCAN+rVV10": 0.6, "rev-vdW-DF2": 1.0, "HSE06-D3(BJ)": 0.0}, "bond_Å": {"r²SCAN+rVV10": 0.977, "rev-vdW-DF2": 0.989, "HSE06-D3(BJ)": 0.971}, "force_constant_eV_per_Å2": 43.2, "hydrogen_bond": "2.16 Å from H to O"}, {"assignment": "Hf–H stretch of HfH on two Cl and two O", "at": "Hf112", "modes": 1, "harmonic_per_cm": {"r²SCAN+rVV10": 1680, "rev-vdW-DF2": 1634, "HSE06-D3(BJ)": 1693}, "with_anharmonicity_per_cm": 1628, "harmonic_with_D_per_cm": 1194, "normal_intensity_km_per_mol": {"r²SCAN+rVV10": 1.6, "rev-vdW-DF2": 1.2, "HSE06-D3(BJ)": 1.2}, "bond_Å": {"r²SCAN+rVV10": 1.843, "rev-vdW-DF2": 1.855, "HSE06-D3(BJ)": 1.837}, "force_constant_eV_per_Å2": 10.5}, {"assignment": "bend of OH on Hf and Si", "at": "O104", "modes": 1, "harmonic_per_cm": {"r²SCAN+rVV10": 1103, "rev-vdW-DF2": 1086, "HSE06-D3(BJ)": 1098}}, {"assignment": "Si–O stretch of O on Hf and Si", "at": "O98", "share_percent": 54, "mixed_with": "Hf–O stretch of O on Hf and Si (25%)", "modes": 1, "harmonic_per_cm": {"r²SCAN+rVV10": 1029, "rev-vdW-DF2": 997, "HSE06-D3(BJ)": 1037}, "harmonic_with_D_per_cm": 1032, "bond_Å": {"r²SCAN+rVV10": 1.617, "rev-vdW-DF2": 1.629, "HSE06-D3(BJ)": 1.614}, "force_constant_eV_per_Å2": 24.3}, {"assignment": "Si–O stretch of OH on Si", "at": "O97", "share_percent": 72, "mixed_with": "motion of the slab's own bonds (20%)", "modes": 1, "harmonic_per_cm": {"r²SCAN+rVV10": 927, "rev-vdW-DF2": 898, "HSE06-D3(BJ)": 938}, "harmonic_with_D_per_cm": 904, "bond_Å": {"r²SCAN+rVV10": 1.634, "rev-vdW-DF2": 1.648, "HSE06-D3(BJ)": 1.629}, "force_constant_eV_per_Å2": 25.3}, {"assignment": "bend of HfH on two Cl and two O", "at": "Hf112", "share_percent": 44, "mixed_with": "motion of the slab's own bonds (25%); Si–O stretch of OH on Hf and Si (19%)", "coupling_percent": 7, "modes": 1, "harmonic_per_cm": {"r²SCAN+rVV10": 756, "rev-vdW-DF2": 727, "HSE06-D3(BJ)": 757}, "harmonic_with_D_per_cm": 556}, {"assignment": "Hf–Cl stretch of Cl on Hf", "at": "Cl113", "modes": 1, "harmonic_per_cm": {"r²SCAN+rVV10": 381, "rev-vdW-DF2": 373, "HSE06-D3(BJ)": 381}, "harmonic_with_D_per_cm": 378, "bond_Å": {"r²SCAN+rVV10": 2.319, "rev-vdW-DF2": 2.325, "HSE06-D3(BJ)": 2.314}, "force_constant_eV_per_Å2": 14.4}], "strongest_left_out_for_their_coupling": ["Hf–O stretch of O on Hf and Si", "bend of OH on Hf and Si", "Hf–O stretch of OH on Hf and Si", "skeletal bend at HfH on two Cl and two O"], "agreement": "rev-vdW-DF2's wavenumbers lie a mean 3.0% below r²SCAN+rVV10's, and it agrees on the order of 7 of 7 pairs of bands 20 to 200 cm⁻¹ apart. HSE06-D3(BJ)'s wavenumbers lie a mean 0.8% above r²SCAN+rVV10's, and it agrees on the order of 7 of 7 pairs of bands 20 to 200 cm⁻¹ apart.", "positions_Å": "Si73 4.89 7.49 11.08; Si74 1.24 10.60 11.13; Si81 5.04 12.24 11.44; O97 4.99 8.36 12.46; O98 1.61 11.17 12.59; H101 4.54 8.08 13.27; O104 4.70 11.40 12.85; H108 5.03 10.48 12.87; Hf112 2.78 11.45 14.10; Cl113 1.34 11.15 15.90; Cl115 3.51 13.69 14.52; H116 3.66 9.88 14.50"}, "difference_spectrum": {"about": "r²SCAN+rVV10's harmonic spectrum of the moving groups alone, after the step less before, for a field along the normal, with Gaussian lines 20 cm⁻¹ wide at half height. These are its largest peaks above 980 cm⁻¹ that come from the bands given, each as the km/mol of one line of the same height. A band that only shifts makes a loss beside a gain, though one of the two can be too low or too weak to be listed. Gases aren't included. Nor are any groups that were held, whose intensities can change by as much or more, as an adsorbate screens or turns them.", "peaks": [{"per_cm": 3795, "mostly": "O–H stretch of OH on Si"}, {"per_cm": 3775, "mostly": "O–H stretch of weakly hydrogen-bonded OH on Si"}, {"per_cm": 1680, "gain": 1.6, "mostly": "Hf–H stretch of HfH on two Cl and two O"}, {"per_cm": 1136, "mostly": "bend of OH on Hf and Si"}, {"per_cm": 1103, "mostly": "bend of OH on Hf and Si"}, {"per_cm": 1026, "loss": 44, "mostly": "Si–O stretch of O on Hf and Si"}]}, "notes": ["PBEsol gives no values after the step. It relaxed to another structure than r²SCAN+rVV10's, in which the H on O97 has made a dihydrogen bond of 1.68 Å to H116."], "run_times": ["r²SCAN+rVV10 relaxation in VASP, after a rough warm-up in PBEsol, 2 runs (115 atoms): 1,047 to 1,634 s each on 32 vCPUs (AMD EPYC).", "r²SCAN+rVV10 force constants and dipole derivatives by finite differences in VASP, after a rough warm-up in PBEsol, 12 runs (115 atoms): 1,103 to 10,712 s each on 32 vCPUs (AMD EPYC, Intel Xeon).", "rev-vdW-DF2 relaxation in VASP, after a rough warm-up in PBEsol, 2 runs (115 atoms): 1,503 to 2,046 s each on 16 vCPUs (AMD EPYC, Intel Xeon).", "rev-vdW-DF2 force constants and dipole derivatives by finite differences in VASP, after a rough warm-up in PBEsol, 11 runs (115 atoms): 1,391 to 8,007 s each on 16 vCPUs (AMD EPYC).", "PBEsol relaxation in VASP, after a rough warm-up in PBEsol, 2 runs (115 atoms): 1,551 to 2,276 s each on 16 vCPUs (AMD EPYC).", "PBEsol force constants and dipole derivatives by finite differences in VASP, after a rough warm-up in PBEsol, 11 runs (115 atoms): 564 to 3,431 s each on 16 vCPUs (AMD EPYC, Intel Xeon).", "PBEsol Born charges by perturbation theory in VASP, after a rough warm-up in PBEsol, 2 runs (115 atoms): 2,242 to 13,859 s each on 16 vCPUs (AMD EPYC).", "PBEsol forces in two fields along the normal in VASP, after a rough warm-up in PBEsol, 2 runs (115 atoms): 295 to 321 s each on 16 vCPUs (AMD EPYC).", "HSE06-D3(BJ) relaxation in VASP, after a rough warm-up in PBEsol, 2 runs (115 atoms): 8,235 to 9,180 s each on 32 vCPUs (AMD EPYC).", "HSE06-D3(BJ) force constants and dipole derivatives by finite differences in VASP, after a rough warm-up in PBEsol, 15 runs (115 atoms): 4,997 to 13,285 s each on 32 vCPUs (AMD EPYC, Intel Xeon)."]}